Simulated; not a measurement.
{"material": "amorphous Ga₀.₉Zn₀.₁O₁.₄₅ on InGaAs₂", "family": "amorphous insulators on silicon, germanium and other cubic channels", "design": {"channel": "InGaAs2", "host": "Ga", "guest": "Zn", "share": 0.1, "nitrogen": 0}, "what": "one cell of amorphous Ga₀.₉Zn₀.₁O₁.₄₅", "formula": "Ga46Zn5O74", "method": "Quenched from the melt with the learned potential PET-MAD, which also gave the vibrations, and relaxed with its cell in r²SCAN (our DFT code). The gap with vibrations is from one snapshot, so its difference from the gap at rest is noisy. A gap is at Γ. It passes over one filled level for every 20 anions, and up to as many empty ones that are spread over fewer than ten atoms. The optical permittivity is from r²SCAN in VASP.", "check_against_measurements": {"summary": "This method failed its check, against internal photoemission from one group on 12 channels and photoemission from seven groups on silicon. Between channels, a change in the insulator's conduction edge over the channel's valence edge was 0.68 eV off (root mean square), where 0.5 was allowed and predicting no change gives 0.70. A change of insulator was 0.69 eV off for electrons, against 0.64, and 0.87 for holes, against 0.92. Without silica, both were about twice as far off as predicting no change. Against internal photoemission, the conduction edges of insulators other than silica lay 0.5 eV too low on silicon, on average, and 0.5 eV too high on germanium. Barriers for holes were 0.7 eV too high on average, and Al₂O₃'s and HfO₂'s on silicon 0.9 to 2.3 eV too high. Nine of the alloy channels weren't compared, SiGe among them. The channel's gap, which the barrier for electrons subtracts, is unchecked, as are the density, the permittivity and the bonds.", "properties": {}}, "caveats": ["By our own rule, a cell is partly crystallised if its cations' strongest Bragg peak is over half a perfect crystal's. Glassy ones have 0.15 to 0.4 of it, and some lie between.", "The hybrid's gaps of these glasses can miss those of real films by about 2 eV either way. Silica's is 9.9 eV against a measured 8.9 (Afanas'ev and Stesmans, 2000)."], "quench_ps": 14.7, "partly_crystallised": false, "density_g_cm3": 5.128, "optical_permittivity_zz": 3.51, "gap_ev": {"r2scan": 2.364, "hse06": 3.551, "dielectric_dependent_pbe0": 4.639, "dielectric_dependent_pbe0_with_vibrations": 4.542}, "cations": {"Ga": {"anions_around": 4.5, "median_bond_angstrom": 1.89}, "Zn": {"anions_around": 4.4, "median_bond_angstrom": 2.021}}, "largest_force_left_ev_angstrom": 0.034, "structure_from_learned_potential": {"lattice_angstrom": [[11.561, 0.0, 0.0], [0.0, 11.561, 0.0], [0.0, 0.0, 11.561]], "sites_fractional": [["Zn", 0.7578, 0.5433, 0.0337], ["O", 0.0212, 0.3365, 0.7286], ["O", 0.9439, 0.8079, 0.1365], ["O", 0.3047, 0.719, 0.3458], ["O", 0.5107, 0.2553, 0.7497], ["O", 0.7926, 0.9371, 0.6493], ["O", 0.0587, 0.6793, 0.266], ["Ga", 0.6634, 0.7599, 0.3977], ["O", 0.1578, 0.926, 0.2688], ["Zn", 0.6054, 0.462, 0.2438], ["O", 0.1252, 0.5863, 0.7529], ["O", 0.5536, 0.9829, 0.1163], ["O", 0.2414, 0.1842, 0.8723], ["O", 0.9031, 0.5621, 0.7734], ["Ga", 0.885, 0.8945, 0.7722], ["O", 0.3319, 0.0207, 0.7326], ["Ga", 0.5724, 0.7194, 0.1318], ["Ga", 0.7637, 0.6395, 0.7963], ["Zn", 0.6652, 0.9737, 0.2493], ["Ga", 0.8985, 0.0783, 0.1971], ["O", 0.7294, 0.7132, 0.0803], ["Ga", 0.8158, 0.8466, 0.0257], ["Ga", 0.2984, 0.8479, 0.2496], ["Ga", 0.4365, 0.0588, 0.1856], ["Ga", 0.706, 0.3505, 0.4806], ["Zn", 0.2646, 0.2253, 0.2375], ["Ga", 0.4098, 0.718, 0.4701], ["O", 0.1725, 0.4611, 0.5476], ["O", 0.1568, 0.9819, 0.5507], ["Ga", 0.9477, 0.7905, 0.3024], ["Ga", 0.5074, 0.5642, 0.8898], ["Ga", 0.0747, 0.7086, 0.1031], ["O", 0.6905, 0.7066, 0.6697], ["O", 0.9091, 0.1251, 0.5707], ["Ga", 0.6026, 0.5805, 0.6091], ["Ga", 0.6446, 0.0474, 0.0046], ["Ga", 0.3172, 0.0505, 0.9343], ["O", 0.5199, 0.712, 0.971], ["O", 0.4974, 0.5395, 0.7249], ["O", 0.0008, 0.8877, 0.4292], ["Ga", 0.0237, 0.0493, 0.9288], ["O", 0.5032, 0.5695, 0.1841], ["Ga", 0.5297, 0.8523, 0.8916], ["O", 0.8194, 0.7632, 0.3949], ["Ga", 0.5005, 0.242, 0.3334], ["O", 0.3551, 0.3094, 0.3784], ["Ga", 0.8334, 0.2493, 0.9803], ["O", 0.6712, 0.5559, 0.8899], ["O", 0.6697, 0.9173, 0.9132], ["O", 0.895, 0.9591, 0.9142], ["Ga", 0.2046, 0.5388, 0.8856], ["Ga", 0.3318, 0.7566, 0.9996], ["O", 0.2319, 0.7783, 0.6665], ["Ga", 0.3199, 0.4451, 0.4715], ["Ga", 0.3581, 0.8675, 0.6807], ["O", 0.602, 0.8079, 0.2636], ["O", 0.3966, 0.7512, 0.15], ["O", 0.4059, 0.8654, 0.5247], ["O", 0.0007, 0.8085, 0.701], ["Ga", 0.0064, 0.6852, 0.8088], ["O", 0.4262, 0.1088, 0.5359], ["O", 0.5599, 0.0943, 0.341], ["Ga", 0.9592, 0.431, 0.8444], ["Ga", 0.1447, 0.2656, 0.9611], ["O", 0.1077, 0.6832, 0.507], ["O", 0.0215, 0.0488, 0.0992], ["O", 0.5039, 0.8245, 0.7344], ["O", 0.7789, 0.9913, 0.1095], ["Ga", 0.2049, 0.6157, 0.6201], ["Ga", 0.1197, 0.4417, 0.1267], ["O", 0.2025, 0.807, 0.0932], ["O", 0.8112, 0.1862, 0.7786], ["O", 0.3782, 0.3491, 0.5869], ["O", 0.099, 0.4266, 0.9472], ["O", 0.1936, 0.2118, 0.6142], ["Ga", 0.8661, 0.3648, 0.227], ["O", 0.0406, 0.0631, 0.7582], ["O", 0.5872, 0.3665, 0.3724], ["Ga", 0.637, 0.8715, 0.6496], ["O", 0.9902, 0.21, 0.9337], ["Ga", 0.4865, 0.987, 0.4409], ["O", 0.8531, 0.2267, 0.1427], ["O", 0.2696, 0.4178, 0.7853], ["Ga", 0.3039, 0.205, 0.4948], ["O", 0.9903, 0.126, 0.3303], ["O", 0.4761, 0.1064, 0.9278], ["O", 0.3776, 0.8894, 0.9227], ["Ga", 0.3463, 0.5955, 0.2089], ["O", 0.8493, 0.4043, 0.9526], ["Ga", 0.4667, 0.1151, 0.6924], ["O", 0.2147, 0.57, 0.1156], ["O", 0.2245, 0.1355, 0.3736], ["Ga", 0.1721, 0.3612, 0.671], ["O", 0.833, 0.3192, 0.3792], ["O", 0.3492, 0.5944, 0.546], ["Ga", 0.4231, 0.3932, 0.7358], ["O", 0.7477, 0.4585, 0.1739], ["O", 0.5598, 0.6555, 0.4662], ["O", 0.6022, 0.0331, 0.6891], ["O", 0.2974, 0.05, 0.1028], ["O", 0.1842, 0.2977, 0.1136], ["O", 0.7039, 0.4682, 0.5788], ["O", 0.7991, 0.0285, 0.3411], ["O", 0.1636, 0.9752, 0.9403], ["Ga", 0.8578, 0.1642, 0.4243], ["Ga", 0.1621, 0.6272, 0.3709], ["O", 0.3365, 0.6208, 0.9125], ["Ga", 0.1816, 0.0699, 0.6868], ["Ga", 0.1067, 0.0267, 0.3902], ["O", 0.7045, 0.1972, 0.5222], ["Ga", 0.9543, 0.1911, 0.7107], ["O", 0.3984, 0.9551, 0.3059], ["O", 0.0726, 0.6567, 0.9531], ["O", 0.2633, 0.509, 0.3287], ["Ga", 0.1558, 0.9678, 0.1077], ["O", 0.4359, 0.2191, 0.1886], ["O", 0.6762, 0.203, 0.9766], ["Zn", 0.838, 0.9241, 0.4777], ["Ga", 0.7393, 0.116, 0.655], ["Ga", 0.0957, 0.8345, 0.5697], ["O", 0.992, 0.4544, 0.2073], ["O", 0.8505, 0.758, 0.8651], ["Ga", 0.5333, 0.2559, 0.9127], ["O", 0.4752, 0.4046, 0.9142], ["O", 0.6281, 0.8945, 0.4878]]}, "structure_after_r2scan": {"lattice_angstrom": [[12.015, 0.008, -0.021], [0.008, 11.668, -0.294], [-0.021, -0.294, 10.906]], "sites_fractional": [["Zn", 0.8148, 0.5548, 0.0364], ["O", 0.0164, 0.3252, 0.7146], ["O", 0.9399, 0.8233, 0.1563], ["O", 0.2974, 0.7081, 0.3478], ["O", 0.5051, 0.2788, 0.7735], ["O", 0.7916, 0.9239, 0.6524], ["O", 0.0464, 0.6769, 0.2769], ["Ga", 0.6533, 0.7766, 0.4133], ["O", 0.1616, 0.9121, 0.2659], ["Zn", 0.6067, 0.4511, 0.1641], ["O", 0.1492, 0.6196, 0.8146], ["O", 0.5444, 0.9545, 0.0589], ["O", 0.2143, 0.1824, 0.8637], ["O", 0.9188, 0.5572, 0.7543], ["Ga", 0.8813, 0.8794, 0.7709], ["O", 0.3242, 0.0298, 0.7322], ["Ga", 0.603, 0.7207, 0.1293], ["Ga", 0.7788, 0.63, 0.7798], ["Zn", 0.673, 0.9772, 0.2561], ["Ga", 0.9033, 0.082, 0.1985], ["O", 0.7506, 0.7159, 0.0893], ["Ga", 0.8288, 0.8417, 0.0322], ["Ga", 0.3004, 0.845, 0.2694], ["Ga", 0.4505, 0.0398, 0.1617], ["Ga", 0.6974, 0.366, 0.445], ["Zn", 0.2578, 0.181, 0.224], ["Ga", 0.4029, 0.7159, 0.4759], ["O", 0.1721, 0.4721, 0.5985], ["O", 0.1583, 0.9804, 0.5557], ["Ga", 0.9349, 0.7878, 0.3226], ["Ga", 0.5579, 0.5493, 0.9031], ["Ga", 0.0405, 0.7026, 0.111], ["O", 0.6894, 0.7043, 0.6757], ["O", 0.8752, 0.1237, 0.5792], ["Ga", 0.5982, 0.5906, 0.6093], ["Ga", 0.6658, 0.0311, 0.9867], ["Ga", 0.3053, 0.0545, 0.9198], ["O", 0.543, 0.7068, 0.969], ["O", 0.5076, 0.5342, 0.7387], ["O", 0.9979, 0.8898, 0.4414], ["Ga", 0.0239, 0.043, 0.924], ["O", 0.5136, 0.5945, 0.1773], ["Ga", 0.5212, 0.8512, 0.9064], ["O", 0.8047, 0.7792, 0.4067], ["Ga", 0.5102, 0.2416, 0.286], ["O", 0.3662, 0.2686, 0.3356], ["Ga", 0.8229, 0.2452, 0.9656], ["O", 0.7084, 0.5464, 0.8894], ["O", 0.6667, 0.9104, 0.8698], ["O", 0.8957, 0.9582, 0.918], ["Ga", 0.2248, 0.5152, 0.9182], ["Ga", 0.285, 0.7688, 0.9664], ["O", 0.235, 0.7894, 0.688], ["Ga", 0.2914, 0.4571, 0.4885], ["Ga", 0.3594, 0.8772, 0.6909], ["O", 0.6035, 0.8226, 0.2634], ["O", 0.3516, 0.7697, 0.1267], ["O", 0.3907, 0.8683, 0.5187], ["O", 0.0089, 0.8023, 0.7213], ["Ga", 0.0036, 0.6773, 0.8327], ["O", 0.4351, 0.1139, 0.5453], ["O", 0.554, 0.0883, 0.3081], ["Ga", 0.9613, 0.4301, 0.84], ["Ga", 0.1227, 0.2649, 0.9693], ["O", 0.1118, 0.6859, 0.5261], ["O", 0.0267, 0.0435, 0.1039], ["O", 0.5046, 0.8397, 0.7307], ["O", 0.7705, 0.9846, 0.1063], ["Ga", 0.2042, 0.6299, 0.654], ["Ga", 0.1501, 0.4268, 0.196], ["O", 0.1462, 0.7887, 0.0372], ["O", 0.8086, 0.2087, 0.7885], ["O", 0.3859, 0.357, 0.5556], ["O", 0.1033, 0.4133, 0.9174], ["O", 0.2128, 0.2198, 0.6134], ["Ga", 0.8732, 0.3706, 0.2175], ["O", 0.0366, 0.0575, 0.7456], ["O", 0.5974, 0.3649, 0.3146], ["Ga", 0.64, 0.9034, 0.6825], ["O", 0.9837, 0.1995, 0.9299], ["Ga", 0.4834, 0.9885, 0.4444], ["O", 0.8525, 0.2223, 0.1376], ["O", 0.2917, 0.4122, 0.7993], ["Ga", 0.3204, 0.2022, 0.4828], ["O", 0.9913, 0.1263, 0.3442], ["O", 0.452, 0.1123, 0.8974], ["O", 0.364, 0.8812, 0.8997], ["Ga", 0.3719, 0.6099, 0.1164], ["O", 0.8625, 0.3956, 0.9555], ["Ga", 0.4667, 0.1269, 0.7218], ["O", 0.2358, 0.5271, 0.103], ["O", 0.2189, 0.1228, 0.3786], ["Ga", 0.1709, 0.3518, 0.7014], ["O", 0.8391, 0.3293, 0.3772], ["O", 0.3409, 0.6001, 0.5605], ["Ga", 0.427, 0.3985, 0.7161], ["O", 0.7642, 0.4728, 0.1756], ["O", 0.5503, 0.6685, 0.4689], ["O", 0.6102, 0.0665, 0.6991], ["O", 0.2988, 0.0471, 0.1017], ["O", 0.1825, 0.2851, 0.1234], ["O", 0.687, 0.475, 0.5627], ["O", 0.8036, 0.0396, 0.3402], ["O", 0.1639, 0.9759, 0.9315], ["Ga", 0.8544, 0.1797, 0.4254], ["Ga", 0.1598, 0.6359, 0.3759], ["O", 0.344, 0.6196, 0.9406], ["Ga", 0.1823, 0.0868, 0.6929], ["Ga", 0.1026, 0.0218, 0.3975], ["O", 0.696, 0.2213, 0.5071], ["Ga", 0.9488, 0.1838, 0.7226], ["O", 0.4024, 0.9548, 0.2985], ["O", 0.9778, 0.6147, 0.9905], ["O", 0.2131, 0.4864, 0.3477], ["Ga", 0.1516, 0.9514, 0.1021], ["O", 0.4788, 0.2018, 0.1214], ["O", 0.6715, 0.1869, 0.9751], ["Zn", 0.8443, 0.9468, 0.4892], ["Ga", 0.7235, 0.16, 0.6536], ["Ga", 0.1011, 0.8394, 0.5913], ["O", 0.0043, 0.4433, 0.2058], ["O", 0.8523, 0.7531, 0.8682], ["Ga", 0.5233, 0.2521, 0.9595], ["O", 0.5312, 0.4165, 0.9964], ["O", 0.6143, 0.9131, 0.5007]]}, "run_times": ["r²SCAN and HSE06 on the channel's crystal in our DFT code (8 atoms): 279 s on 16 vCPUs (AMD EPYC).", "melt, quench and vibrations of the glass with PET-MAD, 6 runs (125 atoms): 3,439 to 6,053 s each on 4 vCPUs (AMD EPYC).", "r²SCAN relaxation of the glass in our DFT code, 6 runs (125 atoms): 181 to 2,548 s each on 16 vCPUs (AMD EPYC, Intel Xeon).", "levels of the glass in our DFT code, once with HSE06 and twice with dielectric-dependent PBE0, 6 runs (125 atoms): 420 to 865 s each on 16 vCPUs (AMD EPYC, Intel Xeon).", "melt and quench of the insulator on the channel with PET-MAD, 10 runs (274 atoms): 1,322 to 1,615 s each on 16 vCPUs (AMD EPYC).", "r²SCAN relaxation of the stack in our DFT code, 10 runs (274 atoms): 302 to 954 s each on 16 vCPUs (AMD EPYC, Intel Xeon)."]}